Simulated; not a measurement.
{"formula": "TiNi4Zn3", "space_group": "Pmma", "property": "relaxed structure and formation energy", "method": {"name": "r²SCAN", "program": "dft", "known_error": "On alloys and other crystals with few anions or none in our tests, it missed measured formation enthalpies by 0.05 eV per atom and volumes by 1.5% on average. Its competing phases and elements may have used any of our builds. Put on one zero, their energies agreed within 0.13 meV per atom in nine of ten, but about one magnetic run in fifty ended in another state."}, "notes": ["A learned potential took the relaxation's first steps, and DFT finished it. No distortion of lower symmetry was looked for, except any that an order of spins or orbitals brings, so the crystal may be unstable against one.", "The hull is built from a list of measured and predicted phases of these elements, in the same method. Most of those were relaxed by a learned potential and then loosely by DFT, which in a few left the potential's cell as it was.", "In our tests the cohesive energies of 22 transition metals missed by 0.4 eV per atom on average, and a compound carries its elements' errors in proportion.", "The states at the Fermi level are averaged over about 0.1 eV.", "A label such as Ni1 counts that element's sites, in the structure's order.", "The formation energy is relative to ω-Ti (lower in r²SCAN than its usual form), ferromagnetic fcc Ni and hcp Zn.", "Our list of phases has no other structure of this formula, so none was compared."], "structure": {"cell": {"a": 8.348, "b": 5.389, "c": 4.246}, "sites": [["Ti", "2a", 0, 0, 0], ["Ni", "4h", 0, 0.2544, 0.5], ["Ni", "4k", 0.25, 0.2566, 0.0872], ["Zn", "2b", 0, 0.5, 0], ["Zn", "2e", 0.25, 0, 0.5708], ["Zn", "2f", 0.25, 0.5, 0.5827]], "relaxed_in": "r²SCAN", "before_relaxation": {"source": "a calculated one from the Alexandria database", "space_group": "Pmma", "cell": {"a": 8.458, "b": 5.448, "c": 4.309}, "sites": [["Ti", "2a", 0, 0, 0], ["Ni", "4h", 0, 0.2532, 0.5], ["Ni", "4k", 0.25, 0.2556, 0.0925], ["Zn", "2b", 0, 0.5, 0], ["Zn", "2e", 0.25, 0, 0.5771], ["Zn", "2f", 0.25, 0.5, 0.5879]]}}, "values": {"formation_energy_eV_per_atom": -0.319, "energy_above_hull_meV_per_atom": 16, "cohesive_energy_eV_per_atom": 3.78, "band_gap_eV": 0.0, "states_at_fermi_level_per_eV_per_atom": 0.38, "unenhanced_sommerfeld_coefficient_mJ_per_K2_per_mol_of_atoms": 0.89, "density_g_per_cm3": 8.32, "volume_Å3_per_atom": 11.94, "magnetic_order": "none", "dimensions_of_bonding": 3, "is_polar": false, "nearest_neighbours_Å": {"Ni–Zn": 2.48, "Ti–Ni": 2.53}, "neighbours": {"Ti": "8 Ni at 2.53 Å and 4 Zn (2 at 2.69 and 2 at 2.77 Å) [cuboctahedron]", "Ni1": "6 Zn (4 at 2.50 and 2 at 2.52 Å), 2 Ti at 2.53 Å and 4 Ni (1 at 2.65, 2 at 2.73 and 1 at 2.74 Å) [cuboctahedron]", "Ni2": "6 Zn at 2.48 to 2.59 Å, 2 Ti at 2.53 Å and 4 Ni (1 at 2.62, 2 at 2.73 and 1 at 2.77 Å) [anticuboctahedron]", "Zn1": "8 Ni (4 at 2.49 and 4 at 2.50 Å), 2 Ti at 2.69 Å and 2 Zn at 2.74 Å [cuboctahedron]", "Zn2": "8 Ni (2 at 2.48, 4 at 2.52 and 2 at 2.59 Å), 2 Zn at 2.69 Å and 2 Ti at 2.77 Å [anticuboctahedron]", "Zn3": "8 Ni (2 at 2.48, 4 at 2.50 and 2 at 2.51 Å) and 4 Zn (2 at 2.69 and 2 at 2.74 Å) [anticuboctahedron]"}, "lowest_mixture_of_other_formulas": [{"formula": "TiNi3", "space_group": "P6_3/mmc", "share_of_atoms": 0.5, "formation_energy_eV_per_atom": -0.465, "structure_is_from": "the Materials Project"}, {"formula": "Ni16Zn53", "space_group": "Cmce", "share_of_atoms": 0.466, "formation_energy_eV_per_atom": -0.201, "structure_is_from": "the Materials Project"}, {"formula": "NiZn", "space_group": "P4/mmm", "share_of_atoms": 0.034, "formation_energy_eV_per_atom": -0.254, "structure_is_from": "the Materials Project"}], "energy_above_that_mixture_meV_per_atom": 16}, "notes_on_the_results": {"notes": ["The relaxed crystal is itself among the listed phases, one from Alexandria.", "No lower state came from starting with parallel or opposed spins."]}, "run_times": {"relaxation_and_ground_state": ["The learned potential PET-OMat, first guess at the structure, which DFT may not use (16 atoms): 8 s on 4 vCPUs (Intel Xeon).", "r²SCAN single point, 12 runs: from 14 s (16 atoms, 216 k-points, light settings) to 1.9 min (32 atoms, 108 k-points, spin-polarised, light settings) on 4 vCPUs, summing to 8.1 min.", "r²SCAN relaxation (16 atoms, 180 k-points, 5 steps): 21 s on 4 vCPUs (AMD EPYC 9R45).", "r²SCAN single point with band energies (16 atoms, 240 k-points, bands at 215 k-points): 74 s on 4 vCPUs (Intel Xeon 6975P-C).", "Together these used 39 vCPU-minutes."]}}